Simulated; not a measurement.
{"formula": "Y2Rh4GaSi3", "space_group": "P-4m2", "property": "vacancy", "of": {"defect": "Ga vacancy", "charge": 0}, "method": {"name": "r²SCAN supercell, relaxed in a fixed cell", "program": "dft", "known_error": "In 25 pure metals the vacancy's energy was 0.3 eV from the measured one on average and up to 1.1 eV off; no alloy or metallic compound was checked, and of magnetic compounds only two oxides, whose O vacancies were 0.3 and 0.9 eV too high."}, "notes": ["It is in a supercell of 80 atoms that repeats every 11.6 Å.", "In the compound the chemical potential of Ga is at most its element's, and wherever it is lower, the vacancy costs less by as much."], "values": {"formation_energy_with_its_atom_put_in_its_element_eV": 0.26, "the_same_with_no_atom_moved_eV": 1.69, "element_as": "α-Ga (space group Cmce)", "change_of_net_moment_muB": 0.0}, "structure": {"cell": {"a": 4.116, "c": 9.829}, "sites": [["Y", "2g", 0, 0.5, 0.2527], ["Rh", "1a", 0, 0, 0], ["Rh", "1b", 0.5, 0.5, 0], ["Rh", "2g", 0, 0.5, 0.6357], ["Ga", "1c", 0.5, 0.5, 0.5], ["Si", "1d", 0, 0, 0.5], ["Si", "2g", 0, 0.5, 0.8728]], "relaxed_in": "r²SCAN", "starting_structure": "a calculated one from the Alexandria database"}, "ground_state": {"method": "r²SCAN", "program": "dft", "energy_above_hull_meV_per_atom": 42, "magnetic_order": "none"}, "notes_on_the_results": {"notes": ["Relaxing moves the nearest atoms: 4 Rh by 0.63 Å inwards; 4 Si by 0.03 Å outwards. The distances that shorten by 0.4 Å or more, to under 3.6 Å, are 2 Rh–Rh from 4.12 to 2.98 Å and 4 Rh–Rh from 3.95 to 2.98 Å.", "A learned potential (PET-OMat) gave DFT its first guess, and found no other low minimum by pushing the atoms around this vacancy. From the undistorted crystal, DFT reached the same energy."]}, "run_times": {"this_property": ["The learned potential PET-OMat, relaxations of a supercell with a vacancy (79 atoms, 1 defect position): 61 s on 16 vCPUs (AMD EPYC).", "r²SCAN relaxation in a fixed cell, 3 runs (16 k-points): from 35 s (79 atoms, 8 steps) to 86 s (79 atoms, 5 steps) on 16 vCPUs, summing to 3.0 min.", "r²SCAN single point, 6 runs (79 atoms): from 31 s (16 k-points, spin-polarised) to 2.6 min (5×5×5 k-mesh) on 16 vCPUs, summing to 8.3 min.", "r²SCAN single point, 2 runs (10 atoms): 12 s (128 k-points) and 41 s (1,000 k-points) on 4 vCPUs (Intel Xeon).", "Together these used 3.3 vCPU-hours.", "Its runs, timed or not, include those on the perfect crystal, but not any shared ones behind its element's energy."]}}